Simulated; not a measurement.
{"formula": "La2S3", "space_group": "Pnma", "property": "relaxed structure and ground state", "method": {"name": "r²SCAN", "program": "dft", "in_general": "The crystal is relaxed with density functional theory in a plane-wave PAW code, using r²SCAN, a meta-GGA functional, with spin. DFT starts from a learned potential's guess (PET-MAD or PET-OMat) where that lies near the starting structure, and from the starting structure too where the guess goes far. A few collinear magnetic orders are tried wherever a moment survives, and the relaxation keeps the starting symmetry unless such an order lowers it. All this is at 0 K, for perfectly ordered crystals, without zero-point energy, spin–orbit coupling, a Hubbard U or long-range dispersion forces."}, "structure": {"cell": {"a": 7.628, "b": 4.163, "c": 15.918}, "sites": [["La", "4c", 0.1461, 0.25, 0.2046], ["La", "4c", 0.2643, 0.25, 0.9559], ["S", "4c", 0.0117, 0.25, 0.3907], ["S", "4c", 0.1463, 0.25, 0.7804], ["S", "4c", 0.3715, 0.25, 0.5672]], "relaxed_in": "r²SCAN", "starting_structure": "a measured one from the Crystallography Open Database", "before_relaxation": {"space_group": "Pnma", "cell": {"a": 7.66, "b": 4.22, "c": 15.95}, "sites": [["La", "4c", 0.146, 0.25, 0.204], ["La", "4c", 0.265, 0.25, 0.955], ["S", "4c", 0.009, 0.25, 0.391], ["S", "4c", 0.144, 0.25, 0.779], ["S", "4c", 0.371, 0.25, 0.566]]}}, "values": {"volume_Å3_per_atom": 25.27, "density_g_per_cm3": 4.91, "formation_energy_eV_per_atom": -2.517, "cohesive_energy_eV_per_atom": 5.86, "band_gap_eV": 1.35, "least_direct_gap_eV": 1.35, "magnetic_order": "none"}, "measured": ["Measured at an unlisted temperature: a = 7.660 Å, b = 4.220 Å and c = 15.950 Å (Materials Research Bulletin 4, 227, 1969; COD 1527122). The relaxed volume is 2.0% smaller. In the measured cell, the relaxed fractional coordinates put every atom within 0.03 Å of its measured place."], "notes_on_the_results": {"notes": ["Relaxed La₂S₃: space group Pnma, 20 atoms in the primitive cell, 25.27 Å³ per atom, 4.91 g/cm³", "Neighbours: La1 has 8 S at 2.88 to 3.18 Å. La2 has 7 S at 2.89 to 3.09 Å. S1 has 5 La at 2.89 to 3.18 Å. S2 has 5 La (2 at 2.88, 1 at 2.94 and 2 at 3.06 Å). S3 has 5 La (2 at 2.92 and 3 at 3.02 Å).", "Formation energy: −2.517 eV per atom, from double hcp La (space group P6_3/mmc) and orthorhombic S₈ (space group Fddd).", "Magnetism: no moments survive from a start with parallel spins.", "Band gap (r²SCAN): 1.35 eV, direct, at Γ."]}, "run_times": {"this_calculation": ["r²SCAN single point, 2 runs (20 atoms): 20 s (80 k-points) and 58 s (16 k-points, spin-polarised) on 4 vCPUs (AMD EPYC).", "r²SCAN relaxation (20 atoms, 16 k-points, 5 steps): 24 s on 4 vCPUs (AMD EPYC).", "r²SCAN single point with band energies (20 atoms, 16 k-points, bands at 44 k-points): 10 s on 16 vCPUs (AMD EPYC).", "r²SCAN single point with band energies (20 atoms, 16 k-points, bands at 4 k-points): 10 s on 4 vCPUs (AMD EPYC).", "Together these used 10 vCPU-minutes."]}}